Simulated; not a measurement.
{"formula": "AuGa2Te4", "space_group": "P-42m", "property": "optical response and colour of a metal", "method": {"name": "r²SCAN+rVV10", "program": "dft", "known_error": "In our tests on 21 metals, its reflectance near 633 nm missed the measured one by 4 percentage points in the median, but by 19 to 28 in copper, TiN and AuAl₂, and in an earlier test by 38 in VN."}, "notes": ["The spectrum is that of independent particles, without local fields or spin–orbit coupling. The free electrons' damping isn't calculated, but taken as 0.1 eV. The transitions between bands are smeared by 0.1 eV, and their lifetimes, which would smooth peaks and dips, are left out.", "A reflectance is a flat surface's at normal incidence, and the colour is that of its mirror reflection in daylight. They and ε are means over polarisations. The film is free-standing and has that mean ε, and the sunlight is AM1.5G. The sphere is far smaller than the wavelength, and a value for a range is a mean over photon energy.", "The lowest plasmon is taken as the first energy at which ε₁ rises through zero with an ε₂ under 2, or under 5 if that zero is sharp. The strongest peak of energy loss can lie far higher. Over 8 eV ε₁ often grazes zero, so the plasmon can be many eV wide, and another zero could have counted. Its energy hasn't been tested against measurement."], "values": {"unscreened_plasma_energy_of_free_electrons_eV": 2.72, "least_unscreened_plasma_energy_over_polarisations_eV": 1.58, "polarisation_of_plasmon_and_onset": "across c", "lowest_plasmon_eV": 15.06, "interband_onset_eV": null, "reflectance_percent": {"450 nm": 33, "550 nm": 29, "633 nm": 27, "650 nm": 26}, "permittivity_at_633_nm": {"ε1": 8.7, "ε2": 3.8}, "interband_ε2": {"0.5 eV": 9.5, "0.75 eV": 4.3, "1 eV": 2.8, "1.25 eV": 2.7, "1.5 eV": 2.5, "2 eV": 3.8, "3 eV": 7.9, "5 eV": 9.0}, "colour_CIELAB": {"L*": 61, "a*": -1, "b*": -6, "C*": 6}, "sunlight_absorbed_by_an_opaque_piece_percent": 68, "daylight_through_a_10_nm_film_percent": 56, "width_of_hyperbolic_range_eV": 0.28, "absorption_of_a_small_sphere_in_water_um2_per_um3": {"400 to 700 nm": 7.1, "700 to 1350 nm": 9.4}, "mean_interband_ε2_from_800_to_2500_nm": 3.7}, "structure": {"cell": {"a": 5.74, "c": 6.449}, "sites": [["Au", "1a", 0, 0, 0], ["Ga", "2f", 0.5, 0, 0.5], ["Te", "4n", 0.2717, 0.2717, 0.243]], "relaxed_in": "r²SCAN+rVV10", "starting_structure": "a calculated one from the Alexandria database"}, "ground_state": {"method": "r²SCAN+rVV10", "program": "dft", "energy_above_hull_meV_per_atom": 50, "magnetic_order": "none"}, "notes_on_the_results": {"notes": ["The free electrons' plasma energy is 2.72 eV (3.1 across c and 1.6 along c). The plasmon is given for light polarised across c, where the crystal conducts best. That polarisation's ε₁ first rises through zero at 1.20 eV, but with an ε₂ of 4.4 that is too damped to count as a plasmon. With such a loss a zero counts only if its width is under a fifth of its energy, and this one's width is 0.72 eV. The lowest zero that is sharp, or has little loss, is the plasmon at 15.06 eV.", "Up to 8 eV, the mean ε₂ of the transitions between bands has a local peak of 13 at 4.4 eV. For light polarised across c, the ε₂ of the transitions between bands is already over 1 at 0.3 eV, the lowest energy that is looked at, so no onset is given. A clear window, in which it stays under 1 just above the plasmon, is looked for only where the plasmon lies under 5 eV.", "At 633 nm, depending on the polarisation, it reflects 23% across c and 33% along c, a contrast of 10 points.", "Between 0.5 and 5 eV, a small sphere of it in water absorbs with its most prominent peak at 1.01 eV, where its cross-section for each volume is 15 μm² per μm³ and ε is −3.0 + 4.9i for the polarisation that absorbs most. By 5 eV that cross-section has risen further, to 47. The sphere's plasmon needs ε₁ near −3.5 and a small ε₂.", "From 0.66 eV to 0.94 eV the crystal is hyperbolic: ε₁ is negative for one polarisation and positive for another, and in both larger in size than ε₂. The loss matters least at 0.71 eV, where ε is −16 + 9.3i across c and 4.1 + 2.2i along c. Its lower end is set by the positive ε₁, and just beyond it ε is 2.8 + 2.8i along c. Its upper end is set by the negative ε₁, and just beyond it ε is −4.8 + 5.0i across c."]}, "run_times": {"this_property": ["r²SCAN+rVV10 single point with independent-particle optics (7 atoms, 288 k-points, 144-point k-mesh for the optics, 113 bands, k·p interpolation between the k-points): 70 s on 4 vCPUs (Intel Xeon)."]}}